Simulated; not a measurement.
{"formula": "LaIn3S6", "space_group": "P2_1/m", "property": "orbital make-up of the electronic states", "method": {"name": "r²SCAN, with Löwdin's projections of the states", "program": "our DFT code", "known_error": "In our tests on 61 crystals, our DFT code and VASP agreed within 0.05 eV on a centre and 1 point on a share nine times in ten, but another choice of orbitals often changes a share by 10 to 60% of itself, and typically moves a centre by 0.1 eV, or by 0.3 for an early metal's d and 0.7 for a metal's p."}, "notes": ["Our DFT code projects the states on free atoms' orbitals, made orthogonal by Löwdin's method, and our own script averages over energy, so counts and shares are approximate.", "A shell's centre is the mean energy of the middle 80% of its filled states, over all its element's atoms, and its marks are the means around their 10% and 90% points. Its count includes its share of the bonds, so a formally empty shell has one too.", "Energies are from the valence-band top, and states are counted down to −12 eV, or −17 for La 5d, In 5s, In 5p and S 3p. A shell may have gaps between its marks, so its centre is a mean and needn't be a level. Weight in a distant band can pull a mark far out, and the centre too.", "The shares of the highest filled and the lowest empty state are means over any states that are degenerate with them. Those within 0.3 eV can differ, since a flatter band nearby can outweigh that state.", "The rest of the states lies in shells that aren't named, such as most elements' outer s, or in no orbital, as between the atoms. Most metals' empty p shells aren't projected on, so their neighbours' counts and shares take in part of that weight.", "The d shell of La is wide enough to take in part of the neighbours' states, so its weight in the filled states can be too high.", "The f shell of La is empty in the free atom, so its count is mixed in from other states, and its weight in the filled states depends much on the projection.", "These states are calculated without spin–orbit coupling, which would split In 5p.", "The remaining notes are on the crystal's structure and ground state.", "The gap in r²SCAN is typically 20 to 30% too narrow, by our tests."], "values": {"filled_shells": {"La 5d": {"electrons_per_atom": 1.8, "centre_eV": null, "lower_mark_eV": null, "upper_mark_eV": -1.0}, "La 4f": {"electrons_per_atom": 0.2, "centre_eV": -1.58, "lower_mark_eV": -5.0, "upper_mark_eV": -0.5}, "In 5s": {"electrons_per_atom": 0.9, "centre_eV": -5.94, "lower_mark_eV": -12.4, "upper_mark_eV": -3.5}, "In 5p": {"electrons_per_atom": 1.5, "centre_eV": null, "lower_mark_eV": null, "upper_mark_eV": -1.8}, "S 3p": {"electrons_per_atom": 4.7, "centre_eV": -2.2, "lower_mark_eV": -4.9, "upper_mark_eV": -0.7}}, "shares_within_0.3_eV_of_the_valence_band_top_percent": {"S 3p": 92, "In 5p": 1, "La 4f": 1, "La 5d": 1, "In 5s": 1, "the rest": 3}, "shares_within_0.3_eV_of_the_conduction_band_bottom_percent": {"In 5s": 39, "S 3p": 24, "La 5d": 18, "In 5p": 3, "La 4f": 2, "the rest": 14}, "shares_of_the_highest_filled_state_percent": {"S 3p": 94, "In 5p": 1, "La 4f": 1, "La 5d": 1, "the rest": 2}, "shares_of_the_lowest_empty_state_percent": {"In 5s": 47, "S 3p": 17, "In 5p": 4, "La 5d": 1, "La 4f": 1, "the rest": 30}}, "structure": {"cell": {"a": 11.044, "b": 3.921, "c": 11.359, "beta": 113.07}, "sites": [["La", "2e", 0.2094, 0.25, 0.0591], ["In", "2e", 0.3331, 0.25, 0.4487], ["In", "2e", 0.6015, 0.25, 0.1705], ["In", "2e", 0.9814, 0.25, 0.7028], ["S", "2e", 0.1028, 0.25, 0.4513], ["S", "2e", 0.2389, 0.25, 0.7923], ["S", "2e", 0.5585, 0.25, 0.3928], ["S", "2e", 0.5801, 0.25, 0.9246], ["S", "2e", 0.7555, 0.25, 0.7307], ["S", "2e", 0.9634, 0.25, 0.1074]], "relaxed_in": "r²SCAN", "starting_structure": "a calculated one from the Alexandria database"}, "ground_state": {"method": "r²SCAN", "program": "our DFT code", "energy_above_hull_meV_per_atom": 31, "magnetic_order": "none"}, "notes_on_the_results": {"notes": ["Part of La 5d lies far down, among the s bands, which pull its lower mark down to −11.8 eV, and can pull its centre too, which comes out at −3.61 eV, so neither is given as a value.", "Part of In 5p lies far down, among the s bands, which pull its lower mark down to −12.8 eV, and can pull its centre too, which comes out at −5.95 eV, so neither is given as a value."]}, "run_times": {"this_property": ["Our DFT code, r²SCAN single point with density of states (20 atoms, 63 k-points, 504-point k-mesh for the density of states): 47 s on 16 vCPUs (AMD EPYC)."]}}